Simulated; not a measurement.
{"formula": "Sc3GaO", "space_group": "Cmcm", "property": "plasma frequency and Fermi velocity", "method": {"name": "r²SCAN", "program": "The DFT code and BoltzTraP2 26.3.1", "known_error": "In our tests on 28 metals, its plasma frequencies missed the measured ones by 13% in the median and were mostly too high, most of all in the magnets Fe and FeSn, at 1.7 and 2.6 times the measured."}, "notes": ["BoltzTraP2 interpolated the bands from 551 irreducible k-points. The sums over the Fermi surface are at 300 K, without spin–orbit coupling. The plasma frequency is Drude's, unscreened. All electrons are taken to have one mean free path λ, which isn't calculated. Correlations that make electrons heavier are left out."], "structure": {"cell": {"a": 3.355, "b": 11.376, "c": 8.724}, "sites": [["Sc", "4c", 0, 0.0457, 0.25], ["Sc", "8f", 0, 0.3732, 0.0462], ["Ga", "4c", 0, 0.7455, 0.25], ["O", "4a", 0, 0, 0]], "relaxed_in": "r²SCAN", "starting_structure": "a calculated one from the Alexandria database"}, "values": {"plasma_frequency_eV": 3.24, "rms_fermi_velocity_1e5_m_per_s": 3.26, "resistivity_times_mean_free_path_1e-16_ohm_m2": 17.0, "lowest_plasma_frequency_eV": 1.82, "highest_plasma_frequency_eV": 4.88, "resistivity_times_mean_free_path_along_best_axis_1e-16_ohm_m2": 8.51, "resistivity_times_mean_free_path_along_worst_axis_1e-16_ohm_m2": 41.5}, "ground_state": {"method": "r²SCAN", "program": "dft", "energy_above_hull_meV_per_atom": 0, "magnetic_order": "none"}, "notes_on_the_results": {"notes": ["The plasma frequency is 4.88 eV along a, 2.12 along c and 1.82 along b, with a root mean square of 3.24. On their own k-mesh, these sums have 0.63 states per eV and atom at the Fermi level.", "The resistivity times λ is 8.51 × 10⁻¹⁶ Ω m² along a, 28.8 along c and 41.5 along b, with a harmonic mean of 17.0."]}, "run_times": {"this_property": ["r²SCAN single point with band energies, 5 runs (10 atoms, 288 k-points): from 9 s (bands at 88 k-points) to 17 s (bands at 551 k-points) on 16 vCPUs (AMD EPYC), summing to 67 s.", "BoltzTraP2, band interpolation and Boltzmann transport, 3 runs (10 atoms, 7 bands): from 4 s (88 irreducible k-points) to 5 s (551 irreducible k-points) on 4 vCPUs (AMD EPYC), summing to 13 s.", "Together these used 19 vCPU-minutes."]}}